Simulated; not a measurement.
{"formula": "C7H17Cl3NOTa", "space_group": "P-1", "property": "electric field gradients and quadrupole couplings", "method": {"name": "r²SCAN+rVV10", "program": "dft", "known_error": "In our tests on 74 crystals, 83 quadrupole couplings of various elements lay typically 10% from the measured ones, and within 25% four times in five, though small ones can be far off."}, "notes": ["The gradients are for atoms at rest. Vzz is the tensor's principal value of largest size. A coupling is the size of eQVzz/h, for the isotope's tabulated quadrupole moment Q (Stone, IAEA, INDC(NDS)-0833, 2021). A site's number counts its element's sites in the structure's order.", "Spin–orbit coupling is left out, which can move the gradients at and beside Ta. In our tests it moved some heavy elements' by next to nothing, and Bi's in Bi₂Se₃ by over half.", "Our tests had no ²H, and no ¹⁴N in a molecule. Where water or a CH₃, NH₃ or NH₄ group turns, a measured coupling is an average, and can be far smaller.", "The remaining notes are on the crystal's structure and ground state.", "In a crystal of molecules, the gap in r²SCAN+rVV10 was typically 35 to 45% narrower than by G₀W₀ in our tests."], "caution": "Some of these results are doubtful; see the notes after them.", "structure": {"cell": {"a": 7.934, "b": 8.67, "c": 10.602, "alpha": 68.36, "beta": 85.99, "gamma": 71.16}, "sites": [["N", "2i", 0.1286, 0.3286, 0.2245], ["H", "2i", 0.0617, 0.2589, 0.7708], ["H", "2i", 0.0741, 0.4554, 0.6423], ["H", "2i", 0.0948, 0.5806, 0.0835], ["H", "2i", 0.1051, 0.4661, 0.8699], ["H", "2i", 0.1339, 0.5794, 0.3203], ["H", "2i", 0.2473, 0.8003, 0.1495], ["H", "2i", 0.3078, 0.6997, 0.4007], ["H", "2i", 0.3368, 0.4364, 0.0054], ["H", "2i", 0.3475, 0.4007, 0.2503], ["H", "2i", 0.3646, 0.2105, 0.0545], ["H", "2i", 0.3686, 0.3479, 0.5915], ["H", "2i", 0.3913, 0.1743, 0.3002], ["H", "2i", 0.4038, 0.1226, 0.6834], ["H", "2i", 0.427, 0.886, 0.1202], ["H", "2i", 0.4698, 0.6571, 0.198], ["H", "2i", 0.4808, 0.1926, 0.5168], ["H", "2i", 0.4613, 0.7219, 0.9104], ["Ta", "2i", 0.0282, 0.1414, 0.3058], ["C", "2i", 0.0048, 0.6001, 0.2757], ["C", "2i", 0.0254, 0.517, 0.1695], ["C", "2i", 0.3225, 0.3003, 0.2223], ["C", "2i", 0.3624, 0.798, 0.3297], ["C", "2i", 0.3764, 0.7846, 0.1906], ["C", "2i", 0.3942, 0.3073, 0.0843], ["C", "2i", 0.4622, 0.2164, 0.6117], ["O", "2i", 0.2357, 0.9638, 0.3183], ["Cl", "2i", 0.0845, 0.8836, 0.8831], ["Cl", "2i", 0.0923, 0.1217, 0.5394], ["Cl", "2i", 0.2665, 0.6751, 0.6776]], "relaxed_in": "r²SCAN+rVV10", "starting_structure": "a measured one from the Crystallography Open Database"}, "values": {"sites": {"N": {"Vzz_1e21_V_per_m2": 4.68, "asymmetry": 0.64, "isotope": "14N", "quadrupole_coupling_size_MHz": 2.31, "highest_NQR_line_MHz": 2.11}, "H1": {"Vzz_1e21_V_per_m2": 2.78, "asymmetry": 0.02, "isotope": "2H", "quadrupole_coupling_size_MHz": 0.192, "highest_NQR_line_MHz": 0.145}, "H2": {"Vzz_1e21_V_per_m2": 2.82, "asymmetry": 0.02, "isotope": "2H", "quadrupole_coupling_size_MHz": 0.195, "highest_NQR_line_MHz": 0.147}, "H3": {"Vzz_1e21_V_per_m2": 2.66, "asymmetry": 0.06, "isotope": "2H", "quadrupole_coupling_size_MHz": 0.184, "highest_NQR_line_MHz": 0.141}, "H4": {"Vzz_1e21_V_per_m2": 2.75, "asymmetry": 0.07, "isotope": "2H", "quadrupole_coupling_size_MHz": 0.19, "highest_NQR_line_MHz": 0.146}, "H5": {"Vzz_1e21_V_per_m2": 2.84, "asymmetry": 0.03, "isotope": "2H", "quadrupole_coupling_size_MHz": 0.196, "highest_NQR_line_MHz": 0.149}, "H6": {"Vzz_1e21_V_per_m2": 2.8, "asymmetry": 0.03, "isotope": "2H", "quadrupole_coupling_size_MHz": 0.193, "highest_NQR_line_MHz": 0.146}, "H7": {"Vzz_1e21_V_per_m2": 2.62, "asymmetry": 0.06, "isotope": "2H", "quadrupole_coupling_size_MHz": 0.181, "highest_NQR_line_MHz": 0.139}, "H8": {"Vzz_1e21_V_per_m2": 2.78, "asymmetry": 0.03, "isotope": "2H", "quadrupole_coupling_size_MHz": 0.192, "highest_NQR_line_MHz": 0.145}, "H9": {"Vzz_1e21_V_per_m2": 2.7, "asymmetry": 0.06, "isotope": "2H", "quadrupole_coupling_size_MHz": 0.186, "highest_NQR_line_MHz": 0.142}, "H10": {"Vzz_1e21_V_per_m2": 2.81, "asymmetry": 0.03, "isotope": "2H", "quadrupole_coupling_size_MHz": 0.194, "highest_NQR_line_MHz": 0.147}, "H11": {"Vzz_1e21_V_per_m2": 2.8, "asymmetry": 0.03, "isotope": "2H", "quadrupole_coupling_size_MHz": 0.194, "highest_NQR_line_MHz": 0.147}, "H12": {"Vzz_1e21_V_per_m2": 2.74, "asymmetry": 0.06, "isotope": "2H", "quadrupole_coupling_size_MHz": 0.189, "highest_NQR_line_MHz": 0.145}, "H13": {"Vzz_1e21_V_per_m2": 2.78, "asymmetry": 0.03, "isotope": "2H", "quadrupole_coupling_size_MHz": 0.192, "highest_NQR_line_MHz": 0.145}, "H14": {"Vzz_1e21_V_per_m2": 2.81, "asymmetry": 0.03, "isotope": "2H", "quadrupole_coupling_size_MHz": 0.194, "highest_NQR_line_MHz": 0.147}, "H15": {"Vzz_1e21_V_per_m2": 2.77, "asymmetry": 0.03, "isotope": "2H", "quadrupole_coupling_size_MHz": 0.192, "highest_NQR_line_MHz": 0.145}, "H16": {"Vzz_1e21_V_per_m2": 2.82, "asymmetry": 0.02, "isotope": "2H", "quadrupole_coupling_size_MHz": 0.195, "highest_NQR_line_MHz": 0.147}, "H17": {"Vzz_1e21_V_per_m2": 2.75, "asymmetry": 0.02, "isotope": "2H", "quadrupole_coupling_size_MHz": 0.19, "highest_NQR_line_MHz": 0.144}, "Ta": {"Vzz_1e21_V_per_m2": -23.4, "asymmetry": 0.91, "isotope": "181Ta", "quadrupole_coupling_size_MHz": 1795, "highest_NQR_line_MHz": 350}, "C1": {"Vzz_1e21_V_per_m2": 0.77, "asymmetry": 0.36}, "C2": {"Vzz_1e21_V_per_m2": 3.23, "asymmetry": 0.27}, "C3": {"Vzz_1e21_V_per_m2": 3.15, "asymmetry": 0.26}, "C4": {"Vzz_1e21_V_per_m2": 5.07, "asymmetry": 0.09}, "C5": {"Vzz_1e21_V_per_m2": 0.78, "asymmetry": 0.43}, "C6": {"Vzz_1e21_V_per_m2": 0.76, "asymmetry": 0.36}, "C7": {"Vzz_1e21_V_per_m2": 0.72, "asymmetry": 0.32}, "O": {"Vzz_1e21_V_per_m2": 11.2, "asymmetry": 0.11, "isotope": "17O", "quadrupole_coupling_size_MHz": 6.91, "highest_NQR_line_MHz": 2.07}, "Cl1": {"Vzz_1e21_V_per_m2": 10.2, "asymmetry": 0.29, "Vzz_axis": "towards a neighbouring Ta", "isotope": "35Cl", "quadrupole_coupling_size_MHz": 20.2, "highest_NQR_line_MHz": 10.3}, "Cl2": {"Vzz_1e21_V_per_m2": -9.73, "asymmetry": 0.79, "Vzz_axis": "at 88° to its shortest bond (to Ta)", "isotope": "35Cl", "quadrupole_coupling_size_MHz": 19.2, "highest_NQR_line_MHz": 10.6}, "Cl3": {"Vzz_1e21_V_per_m2": 7.63, "asymmetry": 0.28, "Vzz_axis": "towards a neighbouring Ta", "isotope": "35Cl", "quadrupole_coupling_size_MHz": 15.1, "highest_NQR_line_MHz": 7.63}}}, "ground_state": {"method": "r²SCAN+rVV10", "program": "dft", "energy_above_hull_meV_per_atom": 92, "magnetic_order": "none"}, "notes_on_the_results": {"notes": ["By Löwdin's projections, Cl1's p orbital along the axis of Vzz holds 1.69 electrons, and the two across it 1.87 each on average; Cl2's p orbital along the axis of Vzz holds 1.92 electrons, and the two across it 1.77 each on average; Cl3's p orbital along the axis of Vzz holds 1.74 electrons, and the two across it 1.87 each on average. These counts move charge from anions to cations, so they compare only between sites with like neighbours, and to about 0.03 electron. In our tests an imbalance of under 0.2 electron followed the gradient poorly.", "Where the asymmetry is near 1, Vzz's sign and axis say little."]}, "run_times": {"this_property": ["r²SCAN+rVV10 single point with electric field gradients (60 atoms, 75 k-points): 33 s on 16 vCPUs (Intel Xeon).", "r²SCAN+rVV10 single point (60 atoms, 75 k-points): 30 s on 16 vCPUs (AMD EPYC).", "Together these used 17 vCPU-minutes."]}}